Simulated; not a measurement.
{"formula": "CrPd5As", "space_group": "P4/mmm", "property": "surface energy and work function", "of": {"face": "(1 0 1)", "terminations": ["Pd, with Pd at 0.75 Å and Pd at 0.97 Å beneath it as cut", "Pd, with Pd at 0.22 Å and CrAs at 0.97 Å beneath it as cut"]}, "method": {"name": "r²SCAN on a slab", "program": "dft", "known_error": "In our r²SCAN tests on four faces of Fe and Ni, work functions were 0.25 to 1.0 eV too low, and Fe's mean surface energy matched measurement; other magnets' are untested."}, "notes": ["The slab was started in the crystal's magnetic order, and no other was tried at the face.", "The surface stress is rough: in our test on one face of a metal, it went from 0.8 to 1.9 N/m with the mesh and the thickness.", "The moments are sizes, for each element's outermost atoms, however deep those lie. Each is within a sphere whose radius is about 0.4 of its atom's shortest bond, so a change in that bond at the face changes the value by that alone.", "The cut breaks 28.4 Pd–Pd (2.79 to 3.04 Å), 12.6 Cr–Pd (2.79 to 2.80 Å) and 6.3 Pd–As (2.49 Å) bonds per nm², for the two new faces together.", "The slab's two sides differ, so its energy and stress are their means, and any pair of numbers is in the order of the terminations.", "The slab is bare and stoichiometric. A learned potential (PET-OMat) chose its cut and starting positions, from which r²SCAN relaxed it, with its middle held. A reconstruction may have been missed, and no other thickness was tried.", "The remaining notes are on the crystal's structure and ground state.", "r²SCAN can give a metal moments that are too large, or that the real one lacks, and can choose the wrong order."], "structure": {"cell": {"a": 3.954, "c": 6.969}, "sites": [["Cr", "1a", 0, 0, 0], ["Pd", "1c", 0.5, 0.5, 0], ["Pd", "4i", 0, 0.5, 0.282], ["As", "1d", 0.5, 0.5, 0.5]], "relaxed_in": "r²SCAN", "starting_structure": "a calculated one from the Open Quantum Materials Database", "slab": {"atoms": 42, "thickness_A": 10.3, "surface_cell": {"a": 7.91, "b": 8.01, "gamma": 90.0}}}, "values": {"mean_surface_energy_J_per_m2": 1.49, "work_function_eV": [4.55, 4.58], "mean_tensile_surface_stress_averaged_over_directions_N_per_m": 1.3, "outer_atoms_move_out_from_slab_middle_A": [{"Pd": -0.19}, {"Pd": -0.11}], "moment_within_spheres_of_topmost_atoms_μB": [{"Cr": 3.41}, {"Cr": 3.57}], "their_moment_within_spheres_in_the_crystal_μB": [{"Cr": 3.54}, {"Cr": 3.54}]}, "ground_state": {"method": "r²SCAN", "program": "dft", "energy_above_hull_meV_per_atom": 0, "magnetic_order": "antiferromagnetic"}, "notes_on_the_results": {"notes": ["Another cut of this face gives 1.48 J/m²."]}, "run_times": {"this_property": ["The learned potential PET-OMat, first guess at the structure, which DFT may not use (14 atoms): 10 s on 4 vCPUs (AMD EPYC).", "The learned potential PET-OMat, screening and relaxations of candidate slabs, 3 runs (at most 96 atoms): from 40 s (1 face) to 2.7 min (12 faces) on 16 vCPUs, summing to 4.2 min.", "r²SCAN relaxation in a fixed cell, 5 runs (spin-polarised, cell with vacuum): from 59 s (28 atoms, 49 k-points, 3 steps) to 9.2 min (84 atoms, 15 k-points, 4 steps) on 16 vCPUs (Intel Xeon), summing to 20 min.", "r²SCAN single point, 9 runs (spin-polarised): from 34 s (14 atoms, 10×10×10 k-mesh) to 9.8 min (84 atoms, 28 k-points, cell with vacuum) on 16 vCPUs, summing to 36 min.", "Together these used 16 vCPU-hours.", "These runs were for 5 cuts of its faces together."]}}